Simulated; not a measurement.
{"material": "amorphous Ga₀.₇Al₀.₃O₁.₅ on Si", "family": "amorphous insulators on silicon, germanium and other cubic channels", "design": {"channel": "Si", "host": "Ga", "guest": "Al", "share": 0.3, "nitrogen": 0}, "what": "one periodic stack of amorphous Ga₀.₇Al₀.₃O₁.₅ and Si(001), with two interfaces", "formula": "Al16Ga38O97Si88", "method": "A stack is periodic, with two abrupt interfaces on Si(001), and has no native oxide, interlayer, hydrogen or fixed charge. The insulator has just enough extra anions to take the electrons of the faces' cut bonds. The insulator was melted and quenched between the faces by the learned potential PET-MAD, with every mass set to 25 u, under restraints that keep the channel whole, its back bonds free of anions, the anions apart and the film unpolarised. Then r²SCAN relaxed it for up to about eight steps at one k-point, with the channel's inner planes held, and lined up the two sides by the potentials at their atoms. The insulator's edges are medians over 6 cells of the glass alone, which PET-MAD quenched and r²SCAN relaxed. They are from PBE0 with 1/ε∞ of exact exchange, in one snapshot of PET-MAD's zero-point and 300 K vibrations. The channel's edges are HSE06's at r²SCAN's lattice, with the valence edge raised as spin–orbit coupling raises r²SCAN's. The code is our DFT code, but for the channel's lattice and spin–orbit shift and the glass's ε∞, which are VASP's.", "check_against_measurements": {"summary": "This method failed its check, against internal photoemission from one group on 12 channels and photoemission from seven groups on silicon. Between channels, a change in the insulator's conduction edge over the channel's valence edge was 0.68 eV off (root mean square), where 0.5 was allowed and predicting no change gives 0.70. A change of insulator was 0.69 eV off for electrons, against 0.64, and 0.87 for holes, against 0.92. Without silica, both were about twice as far off as predicting no change. Against internal photoemission, the conduction edges of insulators other than silica lay 0.5 eV too low on silicon, on average, and 0.5 eV too high on germanium. Barriers for holes were 0.7 eV too high on average, and Al₂O₃'s and HfO₂'s on silicon 0.9 to 2.3 eV too high. Nine of the alloy channels weren't compared, SiGe among them. The channel's gap, which the barrier for electrons subtracts, is unchecked, as are the density, the permittivity and the bonds.", "properties": {}}, "caveats": ["The potential feels no long-range field, and it sets where the ions near the interface end up, and so the interface's dipole. Melting eight pairs again in r²SCAN moved their mean barriers by up to 0.7 eV, and the standard errors leave that out.", "A stack has a gap if r²SCAN gives it over 0.3 eV at its one k-point. The others are averaged in, and the mean is unsound if they are the majority.", "By our own rule, a cell is partly crystallised if its cations' strongest Bragg peak is over half a perfect crystal's. Glassy ones have 0.15 to 0.4 of it, and some lie between.", "The hybrid's gaps of these glasses can miss those of real films by about 2 eV either way. Silica's is 9.9 eV against a measured 8.9 (Afanas'ev and Stesmans, 2000)."], "this_stack": {"electron_barrier_ev": null, "hole_barrier_ev": null, "r2scan_gap_at_one_k_point_ev": 0.034}, "mean_of_all_stacks": {"electron_barrier_ev": null, "hole_barrier_ev": null, "percent_with_a_gap": 10.0}, "partly_crystallised": false, "strongest_bragg_peak_of_the_cations": 0.149, "mean_atom_of_the_channel_faces": {"bonds_to_insulator_anions": 2.062, "bonds_to_insulator_cations": 0.0, "bonds_along_the_face": 0.0, "share_with_under_four_bonds": 0.0}, "largest_force_left_ev_angstrom": 0.018, "quench_ps": 14.7, "structure_from_learned_potential": {"lattice_angstrom": [[10.88, 0.0, 0.0], [0.0, 10.88, 0.0], [0.0, 0.0, 31.253]], "sites_fractional": [["Si", 0.0209, 0.0307, 0.4407], ["Si", 0.244, 0.2245, 0.439], ["Si", 0.9766, 0.4722, 0.4381], ["Si", 0.274, 0.7603, 0.4375], ["Si", 0.4909, 0.9618, 0.4358], ["Si", 0.7662, 0.2668, 0.4358], ["Si", 0.5249, 0.5146, 0.4379], ["Si", 0.7345, 0.7194, 0.4327], ["Si", 0.1305, 0.3701, 0.3961], ["Si", 0.383, 0.1168, 0.3947], ["Si", 0.1231, 0.8737, 0.3977], ["Si", 0.3781, 0.6189, 0.3932], ["Si", 0.6262, 0.3738, 0.3919], ["Si", 0.8774, 0.1247, 0.3932], ["Si", 0.6303, 0.8653, 0.3899], ["Si", 0.8791, 0.6151, 0.3912], ["Si", 0.0018, 0.2511, 0.3494], ["Si", 0.2491, 0.9969, 0.3506], ["Si", 0.0017, 0.7509, 0.3505], ["Si", 0.2487, 0.4976, 0.3502], ["Si", 0.4996, 0.2478, 0.3496], ["Si", 0.7521, 0.0001, 0.3491], ["Si", 0.4981, 0.746, 0.3477], ["Si", 0.7492, 0.4978, 0.3474], ["Si", 0.125, 0.125, 0.3046], ["Si", 0.375, 0.375, 0.3046], ["Si", 0.125, 0.625, 0.3046], ["Si", 0.375, 0.875, 0.3046], ["Si", 0.625, 0.125, 0.3046], ["Si", 0.875, 0.375, 0.3046], ["Si", 0.625, 0.625, 0.3046], ["Si", 0.875, 0.875, 0.3046], ["Si", 0.0, 0.0, 0.2611], ["Si", 0.25, 0.25, 0.2611], ["Si", 0.0, 0.5, 0.2611], ["Si", 0.25, 0.75, 0.2611], ["Si", 0.5, 0.0, 0.2611], ["Si", 0.75, 0.25, 0.2611], ["Si", 0.5, 0.5, 0.2611], ["Si", 0.75, 0.75, 0.2611], ["Si", 0.125, 0.375, 0.2176], ["Si", 0.375, 0.125, 0.2176], ["Si", 0.125, 0.875, 0.2176], ["Si", 0.375, 0.625, 0.2176], ["Si", 0.625, 0.375, 0.2176], ["Si", 0.875, 0.125, 0.2176], ["Si", 0.625, 0.875, 0.2176], ["Si", 0.875, 0.625, 0.2176], ["Si", 0.0, 0.25, 0.1741], ["Si", 0.25, 0.0, 0.1741], ["Si", 0.0, 0.75, 0.1741], ["Si", 0.25, 0.5, 0.1741], ["Si", 0.5, 0.25, 0.1741], ["Si", 0.75, 0.0, 0.1741], ["Si", 0.5, 0.75, 0.1741], ["Si", 0.75, 0.5, 0.1741], ["Si", 0.125, 0.125, 0.1305], ["Si", 0.375, 0.375, 0.1305], ["Si", 0.125, 0.625, 0.1305], ["Si", 0.375, 0.875, 0.1305], ["Si", 0.625, 0.125, 0.1305], ["Si", 0.875, 0.375, 0.1305], ["Si", 0.625, 0.625, 0.1305], ["Si", 0.875, 0.875, 0.1305], ["Si", 0.002, 0.9992, 0.0846], ["Si", 0.2511, 0.2483, 0.0859], ["Si", 0.9979, 0.5017, 0.0867], ["Si", 0.2476, 0.7527, 0.088], ["Si", 0.5059, 0.9962, 0.0874], ["Si", 0.7492, 0.2549, 0.0857], ["Si", 0.5029, 0.4987, 0.0873], ["Si", 0.757, 0.7479, 0.0838], ["Si", 0.1268, 0.3784, 0.0439], ["Si", 0.3791, 0.1175, 0.0441], ["Si", 0.1272, 0.8701, 0.0401], ["Si", 0.3788, 0.6295, 0.0478], ["Si", 0.6244, 0.3817, 0.04], ["Si", 0.885, 0.1377, 0.0426], ["Si", 0.6349, 0.8818, 0.0408], ["Si", 0.8755, 0.6147, 0.0385], ["Si", 0.9858, 0.2843, 0.9959], ["Si", 0.2785, 0.9752, 0.9991], ["Si", 0.0398, 0.709, 0.9973], ["Si", 0.2533, 0.5092, 0.0039], ["Si", 0.5195, 0.223, 0.0004], ["Si", 0.7447, 0.0366, 0.9995], ["Si", 0.4833, 0.7688, 0.0037], ["Si", 0.7521, 0.4675, 0.9819], ["O", 0.3343, 0.0584, 0.7283], ["O", 0.895, 0.0901, 0.8618], ["O", 0.5332, 0.6932, 0.9626], ["O", 0.3059, 0.268, 0.483], ["Al", 0.2368, 0.4941, 0.5842], ["Al", 0.6023, 0.5784, 0.7882], ["Al", 0.8711, 0.3076, 0.6784], ["O", 0.1343, 0.0957, 0.6941], ["O", 0.2425, 0.9368, 0.6282], ["O", 0.3298, 0.742, 0.8951], ["Ga", 0.1302, 0.8147, 0.6025], ["Ga", 0.2017, 0.1625, 0.7493], ["O", 0.692, 0.7265, 0.802], ["Ga", 0.7369, 0.4884, 0.8899], ["O", 0.1037, 0.5841, 0.697], ["O", 0.0318, 0.3015, 0.6554], ["O", 0.0105, 0.3373, 0.8607], ["O", 0.8573, 0.1756, 0.7118], ["Ga", 0.1891, 0.0625, 0.5784], ["Ga", 0.5513, 0.048, 0.8468], ["O", 0.7516, 0.8009, 0.6311], ["O", 0.2648, 0.2749, 0.9005], ["Ga", 0.73, 0.9686, 0.5976], ["Ga", 0.1941, 0.3202, 0.6661], ["Ga", 0.7503, 0.4374, 0.6055], ["O", 0.3747, 0.8396, 0.5472], ["O", 0.8213, 0.9952, 0.9577], ["Ga", 0.4728, 0.648, 0.9122], ["O", 0.8267, 0.2703, 0.7961], ["O", 0.4679, 0.7614, 0.6233], ["O", 0.8735, 0.3664, 0.4488], ["O", 0.1349, 0.1258, 0.4507], ["O", 0.4803, 0.6924, 0.774], ["O", 0.5177, 0.3243, 0.8806], ["O", 0.7148, 0.0204, 0.6548], ["Al", 0.2841, 0.0506, 0.6726], ["O", 0.5582, 0.9772, 0.4823], ["O", 0.6275, 0.6222, 0.4482], ["O", 0.5978, 0.1471, 0.7243], ["O", 0.9999, 0.7583, 0.95], ["O", 0.6512, 0.4009, 0.9461], ["O", 0.2413, 0.039, 0.954], ["Ga", 0.94, 0.0059, 0.8099], ["Ga", 0.9836, 0.0618, 0.717], ["Ga", 0.55, 0.3936, 0.6645], ["O", 0.7118, 0.5328, 0.7488], ["O", 0.1546, 0.6135, 0.9855], ["Ga", 0.1177, 0.78, 0.8089], ["O", 0.9866, 0.4961, 0.7934], ["Ga", 0.2801, 0.5699, 0.6899], ["Ga", 0.5332, 0.8768, 0.5265], ["O", 0.3765, 0.5796, 0.559], ["O", 0.2516, 0.4715, 0.6412], ["Ga", 0.52, 0.6367, 0.5851], ["O", 0.0477, 0.154, 0.5705], ["O", 0.6137, 0.6186, 0.8808], ["O", 0.7989, 0.7736, 0.4753], ["Ga", 0.3303, 0.1249, 0.9169], ["Ga", 0.7971, 0.002, 0.9012], ["Al", 0.7962, 0.5397, 0.6987], ["O", 0.0533, 0.0938, 0.7732], ["Ga", 0.8823, 0.6963, 0.9173], ["Ga", 0.3747, 0.8639, 0.8564], ["O", 0.2907, 0.8155, 0.8082], ["O", 0.797, 0.8298, 0.891], ["O", 0.7914, 0.0059, 0.7814], ["O", 0.6141, 0.7262, 0.5436], ["Ga", 0.0721, 0.4743, 0.7408], ["O", 0.3306, 0.4365, 0.9678], ["O", 0.6491, 0.0945, 0.8935], ["Ga", 0.879, 0.6956, 0.6189], ["Al", 0.2901, 0.7046, 0.5357], ["O", 0.4831, 0.4626, 0.4839], ["O", 0.3488, 0.7291, 0.7027], ["O", 0.2699, 0.5492, 0.7557], ["O", 0.3794, 0.8654, 0.4471], ["O", 0.1242, 0.4943, 0.901], ["Ga", 0.4162, 0.3453, 0.5173], ["O", 0.4238, 0.4461, 0.6999], ["O", 0.6178, 0.8372, 0.7131], ["O", 0.7013, 0.2209, 0.479], ["O", 0.3542, 0.086, 0.5741], ["O", 0.7965, 0.3989, 0.5487], ["O", 0.5292, 0.2346, 0.6403], ["O", 0.4626, 0.2318, 0.9484], ["Ga", 0.8258, 0.438, 0.7805], ["Ga", 0.5868, 0.8316, 0.7721], ["Ga", 0.7778, 0.8553, 0.6867], ["O", 0.832, 0.2932, 0.6218], ["Ga", 0.9432, 0.4957, 0.5366], ["O", 0.5817, 0.1908, 0.8086], ["O", 0.3228, 0.3509, 0.5701], ["Ga", 0.7023, 0.2368, 0.5363], ["O", 0.2414, 0.7013, 0.4836], ["Ga", 0.3662, 0.4054, 0.7565], ["O", 0.4939, 0.4467, 0.7925], ["O", 0.4526, 0.9889, 0.6607], ["Ga", 0.9916, 0.2929, 0.5977], ["O", 0.879, 0.6402, 0.5613], ["O", 0.5869, 0.4964, 0.6137], ["O", 0.3838, 0.0365, 0.8697], ["O", 0.1359, 0.6364, 0.8417], ["O", 0.8545, 0.6936, 0.7058], ["Al", 0.3906, 0.3736, 0.9186], ["O", 0.6958, 0.4628, 0.8262], ["O", 0.7834, 0.5766, 0.9449], ["O", 0.3746, 0.519, 0.8919], ["O", 0.7105, 0.3926, 0.6824], ["O", 0.2922, 0.1984, 0.6431], ["Ga", 0.4132, 0.9276, 0.5996], ["O", 0.3837, 0.8722, 0.987], ["Al", 0.5705, 0.3462, 0.828], ["O", 0.0679, 0.433, 0.573], ["O", 0.3427, 0.2435, 0.7765], ["O", 0.1788, 0.3375, 0.7269], ["O", 0.0087, 0.5271, 0.4852], ["Al", 0.8766, 0.2495, 0.8513], ["O", 0.8365, 0.5452, 0.6409], ["Ga", 0.7445, 0.1538, 0.7595], ["O", 0.0957, 0.9294, 0.5605], ["O", 0.1784, 0.67, 0.5761], ["O", 0.9547, 0.0063, 0.4855], ["Al", 0.4135, 0.2298, 0.5957], ["O", 0.5464, 0.8696, 0.8635], ["O", 0.8433, 0.8868, 0.5614], ["Al", 0.0233, 0.511, 0.8512], ["O", 0.8855, 0.5797, 0.8724], ["O", 0.139, 0.7653, 0.7506], ["Ga", 0.9397, 0.023, 0.5424], ["Al", 0.3161, 0.7139, 0.7611], ["O", 0.8705, 0.3748, 0.9836], ["O", 0.767, 0.3106, 0.8864], ["O", 0.5124, 0.9742, 0.7911], ["Al", 0.6323, 0.2536, 0.9165], ["O", 0.0208, 0.7637, 0.6422], ["O", 0.91, 0.4261, 0.7197], ["Ga", 0.6757, 0.7624, 0.8585], ["Ga", 0.4807, 0.8134, 0.6784], ["Al", 0.1116, 0.3321, 0.9068], ["O", 0.0508, 0.2565, 0.9504], ["Ga", 0.0221, 0.7424, 0.7053], ["Ga", 0.4649, 0.1207, 0.7622], ["O", 0.9324, 0.9068, 0.7068], ["O", 0.7911, 0.1103, 0.5619], ["O", 0.6436, 0.1444, 0.982], ["O", 0.5708, 0.964, 0.5767], ["Ga", 0.7841, 0.7526, 0.5312], ["Al", 0.2356, 0.6049, 0.8856], ["O", 0.0038, 0.8707, 0.8328], ["O", 0.5358, 0.2638, 0.5522], ["Al", 0.5823, 0.1004, 0.6694]]}, "structure_after_r2scan": {"lattice_angstrom": [[10.88, 0.0, 0.0], [0.0, 10.88, 0.0], [0.0, 0.0, 31.253]], "sites_fractional": [["Si", 0.0164, 0.0329, 0.4399], ["Si", 0.238, 0.2264, 0.4382], ["Si", 0.9718, 0.4752, 0.4373], ["Si", 0.2701, 0.7625, 0.4363], ["Si", 0.4857, 0.9642, 0.4349], ["Si", 0.7631, 0.2695, 0.435], ["Si", 0.5207, 0.5171, 0.4372], ["Si", 0.7295, 0.7215, 0.4319], ["Si", 0.1271, 0.3733, 0.3961], ["Si", 0.3789, 0.1191, 0.3946], ["Si", 0.1194, 0.8756, 0.3974], ["Si", 0.3748, 0.6205, 0.3928], ["Si", 0.6223, 0.3754, 0.3918], ["Si", 0.8742, 0.1267, 0.3928], ["Si", 0.6271, 0.8685, 0.3898], ["Si", 0.8757, 0.618, 0.391], ["Si", 0.001, 0.2518, 0.3494], ["Si", 0.2479, 0.9969, 0.3505], ["Si", 0.0006, 0.7509, 0.3501], ["Si", 0.2479, 0.4974, 0.3497], ["Si", 0.4982, 0.2473, 0.3494], ["Si", 0.7514, 0.0002, 0.3488], ["Si", 0.4975, 0.7461, 0.3477], ["Si", 0.748, 0.4976, 0.3475], ["Si", 0.125, 0.125, 0.3046], ["Si", 0.375, 0.375, 0.3046], ["Si", 0.125, 0.625, 0.3046], ["Si", 0.375, 0.875, 0.3046], ["Si", 0.625, 0.125, 0.3046], ["Si", 0.875, 0.375, 0.3046], ["Si", 0.625, 0.625, 0.3046], ["Si", 0.875, 0.875, 0.3046], ["Si", 0.0, 0.0, 0.2611], ["Si", 0.25, 0.25, 0.2611], ["Si", 0.0, 0.5, 0.2611], ["Si", 0.25, 0.75, 0.2611], ["Si", 0.5, 0.0, 0.2611], ["Si", 0.75, 0.25, 0.2611], ["Si", 0.5, 0.5, 0.2611], ["Si", 0.75, 0.75, 0.2611], ["Si", 0.125, 0.375, 0.2176], ["Si", 0.375, 0.125, 0.2176], ["Si", 0.125, 0.875, 0.2176], ["Si", 0.375, 0.625, 0.2176], ["Si", 0.625, 0.375, 0.2176], ["Si", 0.875, 0.125, 0.2176], ["Si", 0.625, 0.875, 0.2176], ["Si", 0.875, 0.625, 0.2176], ["Si", 0.0, 0.25, 0.1741], ["Si", 0.25, 0.0, 0.1741], ["Si", 0.0, 0.75, 0.1741], ["Si", 0.25, 0.5, 0.1741], ["Si", 0.5, 0.25, 0.1741], ["Si", 0.75, 0.0, 0.1741], ["Si", 0.5, 0.75, 0.1741], ["Si", 0.75, 0.5, 0.1741], ["Si", 0.125, 0.125, 0.1305], ["Si", 0.375, 0.375, 0.1305], ["Si", 0.125, 0.625, 0.1305], ["Si", 0.375, 0.875, 0.1305], ["Si", 0.625, 0.125, 0.1305], ["Si", 0.875, 0.375, 0.1305], ["Si", 0.625, 0.625, 0.1305], ["Si", 0.875, 0.875, 0.1305], ["Si", 0.9992, 0.0011, 0.0847], ["Si", 0.2477, 0.2508, 0.0861], ["Si", 0.9958, 0.5027, 0.0865], ["Si", 0.2449, 0.7547, 0.0881], ["Si", 0.5042, 0.9974, 0.0873], ["Si", 0.7461, 0.2565, 0.0856], ["Si", 0.5001, 0.5005, 0.0874], ["Si", 0.7556, 0.749, 0.0837], ["Si", 0.1215, 0.3783, 0.0431], ["Si", 0.3725, 0.1176, 0.0449], ["Si", 0.121, 0.8707, 0.04], ["Si", 0.3747, 0.6307, 0.0479], ["Si", 0.6167, 0.3812, 0.0395], ["Si", 0.8804, 0.1385, 0.0423], ["Si", 0.6317, 0.8814, 0.0403], ["Si", 0.8704, 0.614, 0.0377], ["Si", 0.9765, 0.2864, 0.9958], ["Si", 0.2727, 0.9754, 0.0007], ["Si", 0.0333, 0.711, 0.9973], ["Si", 0.2463, 0.5139, 0.0046], ["Si", 0.5106, 0.2225, 0.0012], ["Si", 0.7376, 0.0389, 0.9998], ["Si", 0.477, 0.771, 0.004], ["Si", 0.7468, 0.4742, 0.9858], ["O", 0.3193, 0.0707, 0.7273], ["O", 0.8743, 0.0965, 0.8599], ["O", 0.5232, 0.6978, 0.9616], ["O", 0.2981, 0.2716, 0.4824], ["Al", 0.2225, 0.4996, 0.5833], ["Al", 0.5857, 0.587, 0.7886], ["Al", 0.8538, 0.3176, 0.6774], ["O", 0.1185, 0.1021, 0.6928], ["O", 0.2273, 0.9429, 0.6279], ["O", 0.3107, 0.7475, 0.896], ["Ga", 0.1167, 0.8199, 0.6019], ["Ga", 0.1854, 0.1721, 0.7481], ["O", 0.6718, 0.7352, 0.8028], ["Ga", 0.7192, 0.4946, 0.8943], ["O", 0.0859, 0.5917, 0.6972], ["O", 0.0133, 0.3099, 0.6538], ["O", 0.9932, 0.3404, 0.8601], ["O", 0.8435, 0.1837, 0.7099], ["Ga", 0.1734, 0.0695, 0.578], ["Ga", 0.5308, 0.0556, 0.8472], ["O", 0.7382, 0.8088, 0.6308], ["O", 0.2508, 0.2791, 0.901], ["Ga", 0.7154, 0.9738, 0.5973], ["Ga", 0.1757, 0.3266, 0.6649], ["Ga", 0.7344, 0.4461, 0.6031], ["O", 0.361, 0.8463, 0.5466], ["O", 0.8119, 0.0029, 0.9566], ["Ga", 0.4533, 0.6506, 0.9133], ["O", 0.8076, 0.2782, 0.7944], ["O", 0.4526, 0.7678, 0.6234], ["O", 0.8702, 0.3685, 0.4488], ["O", 0.1302, 0.1271, 0.4507], ["O", 0.4626, 0.6995, 0.773], ["O", 0.502, 0.336, 0.8815], ["O", 0.6977, 0.0279, 0.6542], ["Al", 0.2684, 0.0582, 0.6718], ["O", 0.5504, 0.9837, 0.4819], ["O", 0.624, 0.6233, 0.4479], ["O", 0.582, 0.1562, 0.7239], ["O", 0.9904, 0.7601, 0.9497], ["O", 0.6449, 0.406, 0.946], ["O", 0.2317, 0.0402, 0.9557], ["Ga", 0.9245, 0.0139, 0.8089], ["Ga", 0.9684, 0.0689, 0.716], ["Ga", 0.5343, 0.3999, 0.6641], ["O", 0.6934, 0.5435, 0.7481], ["O", 0.1486, 0.6165, 0.9839], ["Ga", 0.1013, 0.7852, 0.8096], ["O", 0.9683, 0.501, 0.7936], ["Ga", 0.2616, 0.5772, 0.6895], ["Ga", 0.519, 0.8839, 0.5257], ["O", 0.3624, 0.5868, 0.5587], ["O", 0.233, 0.4788, 0.6405], ["Ga", 0.5051, 0.644, 0.5848], ["O", 0.0314, 0.1597, 0.57], ["O", 0.5943, 0.6215, 0.8809], ["O", 0.7923, 0.7764, 0.4748], ["Ga", 0.3166, 0.1305, 0.919], ["Ga", 0.7802, 0.0077, 0.9009], ["Al", 0.778, 0.5474, 0.6984], ["O", 0.0375, 0.1021, 0.7719], ["Ga", 0.8661, 0.7019, 0.9192], ["Ga", 0.3555, 0.8704, 0.8582], ["O", 0.2742, 0.8198, 0.809], ["O", 0.7795, 0.8344, 0.8916], ["O", 0.7792, 0.0141, 0.7784], ["O", 0.5998, 0.7331, 0.5432], ["Ga", 0.0531, 0.4805, 0.7407], ["O", 0.3253, 0.4427, 0.9682], ["O", 0.6325, 0.1011, 0.893], ["Ga", 0.8641, 0.7019, 0.6182], ["Al", 0.2772, 0.7109, 0.5347], ["O", 0.4774, 0.4671, 0.4835], ["O", 0.3291, 0.737, 0.7024], ["O", 0.2527, 0.5557, 0.7555], ["O", 0.377, 0.865, 0.4473], ["O", 0.1069, 0.496, 0.9005], ["Ga", 0.4067, 0.351, 0.5162], ["O", 0.4075, 0.4525, 0.6995], ["O", 0.6006, 0.8451, 0.713], ["O", 0.697, 0.2229, 0.4781], ["O", 0.3389, 0.092, 0.5738], ["O", 0.7862, 0.4037, 0.5473], ["O", 0.5124, 0.2406, 0.6396], ["O", 0.4525, 0.2348, 0.9487], ["Ga", 0.806, 0.4478, 0.7804], ["Ga", 0.5678, 0.8395, 0.7723], ["Ga", 0.7604, 0.8625, 0.6867], ["O", 0.8138, 0.3028, 0.6209], ["Ga", 0.9317, 0.5025, 0.5351], ["O", 0.5574, 0.2007, 0.8098], ["O", 0.3116, 0.3583, 0.5691], ["Ga", 0.6904, 0.2403, 0.5351], ["O", 0.2336, 0.7038, 0.4823], ["Ga", 0.3524, 0.4152, 0.7566], ["O", 0.4769, 0.4561, 0.7935], ["O", 0.4364, 0.9964, 0.6603], ["Ga", 0.973, 0.2992, 0.5962], ["O", 0.863, 0.6438, 0.5609], ["O", 0.5712, 0.5028, 0.6131], ["O", 0.3648, 0.0434, 0.8702], ["O", 0.1166, 0.6423, 0.8425], ["O", 0.8377, 0.7012, 0.7051], ["Al", 0.3752, 0.3796, 0.9188], ["O", 0.6796, 0.473, 0.8249], ["O", 0.769, 0.585, 0.947], ["O", 0.3539, 0.525, 0.8919], ["O", 0.6937, 0.3983, 0.6829], ["O", 0.275, 0.2055, 0.6419], ["Ga", 0.3988, 0.9343, 0.5991], ["O", 0.3776, 0.874, 0.987], ["Al", 0.5561, 0.3564, 0.8291], ["O", 0.0545, 0.4383, 0.5719], ["O", 0.3243, 0.2541, 0.7757], ["O", 0.1574, 0.3437, 0.7256], ["O", 0.0019, 0.5326, 0.4845], ["Al", 0.8576, 0.256, 0.8499], ["O", 0.8157, 0.5533, 0.6404], ["Ga", 0.7316, 0.1615, 0.7568], ["O", 0.081, 0.9355, 0.5605], ["O", 0.164, 0.6761, 0.5747], ["O", 0.9466, 0.0095, 0.4845], ["Al", 0.3993, 0.2362, 0.5946], ["O", 0.5276, 0.8759, 0.8627], ["O", 0.8283, 0.8914, 0.5607], ["Al", 0.0045, 0.5159, 0.8519], ["O", 0.8677, 0.5839, 0.8738], ["O", 0.1208, 0.7717, 0.751], ["Ga", 0.9256, 0.026, 0.5411], ["Al", 0.2981, 0.7202, 0.7611], ["O", 0.8628, 0.3766, 0.9819], ["O", 0.746, 0.3173, 0.8835], ["O", 0.4961, 0.9839, 0.7905], ["Al", 0.6163, 0.2611, 0.9166], ["O", 0.0068, 0.7682, 0.6414], ["O", 0.8925, 0.4355, 0.7188], ["Ga", 0.6567, 0.7667, 0.8599], ["Ga", 0.4625, 0.8205, 0.6786], ["Al", 0.0956, 0.334, 0.9063], ["O", 0.0385, 0.2551, 0.9497], ["Ga", 0.005, 0.7506, 0.705], ["Ga", 0.4494, 0.1321, 0.7626], ["O", 0.9173, 0.9145, 0.7047], ["O", 0.7787, 0.1148, 0.5615], ["O", 0.6332, 0.1438, 0.9826], ["O", 0.5564, 0.9701, 0.5761], ["Ga", 0.7695, 0.7571, 0.5303], ["Al", 0.2155, 0.6113, 0.887], ["O", 0.9885, 0.88, 0.8321], ["O", 0.5247, 0.2679, 0.5514], ["Al", 0.5654, 0.1076, 0.6691]]}, "definitions": "The barrier for holes is the channel's valence edge less the insulator's, and that for electrons is the insulator's conduction edge less the channel's. By our own rule, the glass's valence edge passes over one filled level for every 20 anions, which in oxides usually puts it 0.2 to 0.7 eV under the highest, and with nitrogen can put it further. Its conduction edge passes over up to as many empty levels that are spread over fewer than ten atoms.", "notes_on_the_results": {"why_null": "Most of this design's stacks have no gap, so charge can cross their interfaces and pin the line-up. The mean barriers are left null, as are those of each stack with no gap."}, "run_times": ["r²SCAN and HSE06 on the channel's crystal in our DFT code (8 atoms): 26 s on 16 vCPUs (Intel Xeon).", "melt, quench and vibrations of the glass with PET-MAD, 6 runs (125 atoms): 1,262 to 3,240 s each on 4 vCPUs (AMD EPYC, Intel Xeon).", "r²SCAN relaxation of the glass in our DFT code, 6 runs (125 atoms): 113 to 561 s each on 16 vCPUs (AMD EPYC, Intel Xeon).", "levels of the glass in our DFT code, once with HSE06 and twice with dielectric-dependent PBE0, 6 runs (125 atoms): 274 to 1,217 s each on 16 vCPUs (AMD EPYC, Intel Xeon).", "melt and quench of the insulator on the channel with PET-MAD, 10 runs (239 atoms): 563 to 1,585 s each on 16 vCPUs (AMD EPYC, Intel Xeon).", "r²SCAN relaxation of the stack in our DFT code, 10 runs (239 atoms): 117 to 269 s each on 16 vCPUs (AMD EPYC, Intel Xeon)."]}